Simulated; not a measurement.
{"formula": "C14H11N3O5", "space_group": "P-1", "property": "Bader charges", "method": {"name": "r²SCAN+rVV10, with Bader's analysis of the density", "program": "our DFT code", "known_error": "In our tests on over 100 crystals, our DFT code's and VASP's mean charges of an element differed by 0.01 e in the median, and by about 0.3 e at most, in perchlorates, where our DFT code's match a calculation with all the electrons."}, "notes": ["Sites are numbered by element in the order of the structure's list, and are given only where an element's atoms differ by 0.05 e or more.", "A Bader charge is not an oxidation state: in a salt it's usually smaller, and in an alloy it also counts how the atoms share the space.", "Our own script averages the atoms' charges, and gives any maximum of the density on a bond between two like atoms of a non-metal or metalloid to those atoms.", "The remaining notes are on the crystal's structure and ground state.", "In a crystal of molecules, the gap in r²SCAN+rVV10 was typically 35 to 45% narrower than by G₀W₀ in our tests."], "caution": "The crystal's structure or ground state is in some doubt; see the notes after the results.", "values": {"mean_charges_e": {"C": 0.19, "H": 0.1, "O": -0.65, "N": -0.2}, "charges_of_unlike_sites_e": {"C1": 0.0, "C2": -0.04, "C3": 1.45, "C4": 0.01, "C5": 0.01, "C6": 0.37, "C7": 0.35, "C8": 0.02, "C9": 0.02, "C10": 0.23, "C11": 0.02, "C12": 0.02, "C13": 0.22, "C14": 0.02, "H1": 0.1, "H2": 0.06, "H3": 0.12, "H4": 0.06, "H5": 0.09, "H6": 0.08, "H7": 0.11, "H8": 0.12, "H9": 0.1, "H10": 0.13, "H11": 0.16, "O1": -1.23, "O2": -0.5, "O3": -0.52, "O4": -0.49, "O5": -0.49, "N1": -1.29, "N2": 0.35, "N3": 0.34}, "mean_basin_volumes_Å3": {"C": 10.0, "H": 5.9, "O": 16.4, "N": 8.4}}, "structure": {"cell": {"a": 7.417, "b": 7.943, "c": 12.181, "alpha": 74.32, "beta": 73.86, "gamma": 87.91}, "sites": [["C", "2i", 0.0318, 0.1572, 0.2377], ["C", "2i", 0.0292, 0.3301, 0.9199], ["C", "2i", 0.0692, 0.8296, 0.0818], ["C", "2i", 0.1251, 0.2201, 0.6021], ["C", "2i", 0.1281, 0.3057, 0.2332], ["C", "2i", 0.1387, 0.1783, 0.7187], ["C", "2i", 0.1282, 0.0277, 0.1895], ["C", "2i", 0.2848, 0.2678, 0.5077], ["C", "2i", 0.3125, 0.1887, 0.7406], ["C", "2i", 0.32, 0.3249, 0.1779], ["C", "2i", 0.3236, 0.0439, 0.142], ["C", "2i", 0.42, 0.1939, 0.1349], ["C", "2i", 0.4572, 0.2747, 0.5314], ["C", "2i", 0.4726, 0.2382, 0.6465], ["H", "2i", 0.0107, 0.785, 0.4141], ["H", "2i", 0.0778, 0.5965, 0.0333], ["H", "2i", 0.0544, 0.4066, 0.2697], ["H", "2i", 0.106, 0.4127, 0.8337], ["H", "2i", 0.1193, 0.8541, 0.7254], ["H", "2i", 0.1286, 0.289, 0.9725], ["H", "2i", 0.2772, 0.301, 0.417], ["H", "2i", 0.3223, 0.1534, 0.8308], ["H", "2i", 0.3984, 0.9399, 0.1095], ["H", "2i", 0.392, 0.7541, 0.3379], ["H", "2i", 0.4295, 0.7912, 0.9037], ["O", "2i", 0.1882, 0.9114, 0.9938], ["O", "2i", 0.2229, 0.6676, 0.5441], ["O", "2i", 0.3279, 0.6003, 0.205], ["O", "2i", 0.3851, 0.6609, 0.668], ["O", "2i", 0.4194, 0.4865, 0.9008], ["N", "2i", 0.0251, 0.8829, 0.1863], ["N", "2i", 0.4169, 0.4897, 0.16], ["N", "2i", 0.3725, 0.6813, 0.5667]], "relaxed_in": "r²SCAN+rVV10", "starting_structure": "a measured one from the Crystallography Open Database"}, "ground_state": {"method": "r²SCAN+rVV10", "program": "our DFT code", "energy_above_hull_meV_per_atom": 419, "magnetic_order": "none"}, "notes_on_the_results": {"notes": ["The basins leave out 6% of the cell, where the density is under 0.001 electrons per bohr³.", "The remaining notes are on the crystal's structure and ground state.", "The crystal's relaxation moved far from the starting structure."]}, "run_times": {"this_property": ["Our DFT code, r²SCAN+rVV10 single point with Bader charges (66 atoms, 72 k-points): 58 s on 16 vCPUs (AMD EPYC)."]}}